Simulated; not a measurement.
{"subject": "Diffusion of Ni along the coincidence interface of Mo(001) with TiN(001)", "series": ["Solutes and the host's own atoms diffusing along the coincidence interface of Mo(001) with TiN(001), in which the moving element changes", "Diffusion of Ni along interfaces of Mo (bcc), in which the liner or cap changes"], "method": "Plane-wave PAW r²SCAN, at a cutoff of 510 eV, with no spin–orbit coupling, zero-point energy, tunnelling or entropy. The periodic cell has 146 sites and one defect, 8.9 Å from its images. Its size is fixed, as are the atoms at its second interface, 15.0 Å away through the Mo and 8.6 Å on the other side. The perfect crystal's cell has 128 sites, and meshes that are about as dense. A learned potential proposed the defect's forms and the hops between them, some of several atoms at once, from 4.5 Å into the Mo, where heights are negative, to 1.0 Å beyond the interface. The guest wasn't tried on the sites of the TiN or inside that, where it may lie lower. An optimiser of ours then relaxed on r²SCAN's forces the forms that might be lowest, and the forms and saddles of the lowest routes, aiming at 0.03 eV/Å, on 5 k-points and with a Gaussian smearing of 0.25 eV. It passed by those of the host's hops that the potential, corrected by the case's DFT results, put about 0.3 eV or more under their route's top. For some lesser hop it found only a path that stays under the route's top, and no saddle. Hops in which atoms pass from site to site in a ring round the cell were left out. Each relaxed hop was traced from end to end, in steps that move no atom by more than about 1 Å, so a short one may have no points but its ends and its top. No frequencies were calculated. Each energy is a single point on 33 k-points, with a search for lower electronic states, extrapolated from a smearing of 0.15 eV. There the program solves a few k-points and interpolates to the rest, and the search's trials take a coarser mesh. The other methods are such single points on r²SCAN's deciding structures, on 33 k-points, scaled to their own volume of Mo: PBEsol (480 eV, lengths × 0.9932) and RPBE (480 eV, lengths × 1.008). Lengths, charges and moments are r²SCAN's. A route is a chain of hops that carries Ni on without end, at least partly along the named direction, and its migration barrier is its highest point over that defect's lowest form. A guest and its vacancy or extra atom travel together, within about half the cell's width, so routes on which they part are left out. Each activation energy counts from the lowest state in its own cell, so where the interface binds the mover it can have a higher one than the crystal and still carry more. An activation energy adds the cost of forming that defect from the lowest state of Ni in the same cell, with the host's atoms taken from or given to the perfect crystal.", "known_errors": "In random cases without a gap, a second search, twice as hard and on another potential, changed the easiest direction's value by 0.03 eV on average (2% of the mean value), and by over 0.1 eV in 4 of 32, and the other direction's by 0.02 eV on average (1% of the mean value), and by over 0.1 eV in 3 of 32. In tests, mostly of metals' grain boundaries, a new search in a cell of about twice the area changed the easiest direction's value by 0.15 eV on average (8% of the mean value), and by over 0.1 eV in 7 of 12, and the other direction's by 0.13 eV on average (6% of the mean value), and by over 0.1 eV in 3 of 11. One ordered boundary or interface at 0 K isn't a real one, which is more disordered and has many routes.", "lab_check": "This sort missed its lab check, of activation energies along wires' interfaces. Differences between liners or caps were off by 0.39 eV, or 128% of their measured size. Real liners and caps are often amorphous, and ours are crystals.", "clean_interface": {"method": "r²SCAN", "surface_cells_of_wire_and_partner": [8, 9], "angle_between_their_shortest_lattice_vectors_deg": 45.0, "wire_strain_percent": 0, "partner_principal_strains_percent": [-0.7, -0.7], "wire_thickness_A": 15.0, "partner_thickness_A": 8.7, "wire_atoms_in_a_full_layer": 8, "wire_atoms_added_at_the_interface": 2, "wires_outer_layers": [{"atoms": 10, "spacing_from_the_partners_first_layer_A": 2.23}], "pairs_across_the_interface": {"Mo-N": {"shortest_A": 2.03, "within_2.7_A": {"pairs_per_nm2": 11.3, "mean_A": 2.19}}, "Mo-Ti": {"shortest_A": 2.56, "within_3.77_A": {"pairs_per_nm2": 46.6, "mean_A": 3.04}}}, "work_of_separation_J_m2": 2.38, "parted_face": "The faces keep the interface's own arrangement or number of atoms, so they aren't both perfect.", "work_of_adhesion_against_a_perfect_face_J_m2": 2.26, "work_of_parting_one_layer_within_the_wire_J_m2": 4.89, "found_by": "learned potentials' searches over translations and the number of the wire's atoms, with the lowest forms relaxed in r²SCAN. The orientation and termination were chosen, and the interface was kept sharp."}, "in_the_perfect_crystal": [{"defect": "Ni on a site", "searched": {"PET-MAD": {"starts": 5, "forms": 1}, "r²SCAN": {"forms": 1}}, "forms": [{"form": "A", "Ni": {"neighbours_A": {"Mo": [2.73, 2.73, 2.73, 2.74, 2.74, 2.74, 2.74, 2.74, 3.09, 3.09, 3.1, 3.1, 3.1, 3.1]}, "next_atom_beyond_those_A": 4.44, "Voronoi_volume_A3": 15.5, "from_the_nearest_Mo_site_A": 0.01, "Bader_charge_e": -0.45, "moment_muB": -0.0}, "over_the_lowest_form_eV": {"r²SCAN": 0.0}}], "lowest_form_over_the_lowest_state_of_Ni_here_eV": {"r²SCAN": 0.0, "PBEsol": 0.0, "RPBE": 0.0}}, {"defect": "Ni in place of Mo, with one Mo vacancy", "searched": {"PET-MAD": {"starts": 25, "forms": 6, "paths": 13}, "r²SCAN": {"forms": 5, "paths": 2}}, "forms": [{"form": "A", "Ni": {"neighbours_A": {"Mo": [2.71, 2.71, 2.72, 2.72, 2.73, 2.73, 2.73, 3.08, 3.08, 3.08, 3.1, 3.1, 3.1]}, "next_atom_beyond_those_A": 4.43, "Voronoi_volume_A3": 16.8, "from_the_nearest_Mo_site_A": 0.01, "Bader_charge_e": -0.47, "moment_muB": 0.0}, "emptiest_Mo_site_before_it_was_emptied": {"neighbours_A": {"Mo": [2.73, 2.73, 2.73, 2.73, 2.73, 2.73, 2.73, 2.73, 3.15, 3.15, 3.15, 3.15, 3.15, 3.15]}, "next_atom_beyond_those_A": 4.46, "Voronoi_volume_A3": 15.6}, "nearest_atom_to_that_site_now_A": 2.66, "Ni_to_that_A": 2.73, "over_the_lowest_form_eV": {"r²SCAN": 0.0}}, {"form": "B", "Ni": {"neighbours_A": {"Mo": [2.7, 2.71, 2.71, 2.71, 2.74, 2.74, 2.74, 2.74, 3.08, 3.09, 3.09, 3.09, 3.12]}, "next_atom_beyond_those_A": 4.41, "Voronoi_volume_A3": 15.7, "from_the_nearest_Mo_site_A": 0.01, "Bader_charge_e": -0.54, "moment_muB": -0.0}, "emptiest_Mo_site_before_it_was_emptied": {"neighbours_A": {"Mo": [2.73, 2.73, 2.73, 2.73, 2.73, 2.73, 2.73, 2.73, 3.15, 3.15, 3.15, 3.15, 3.15, 3.15]}, "next_atom_beyond_those_A": 4.46, "Voronoi_volume_A3": 15.6}, "nearest_atom_to_that_site_now_A": 2.7, "Ni_to_that_A": 3.14, "over_the_lowest_form_eV": {"r²SCAN": 0.31}}], "lowest_form_over_the_lowest_state_of_Ni_here_eV": {"r²SCAN": 2.83, "PBEsol": 2.77, "RPBE": 2.55}, "main_hops": [{"hop": 1, "between_forms": ["A", "A"], "atoms_that_move_A": [["Ni", 2.74]], "Ni_at_the_top": {"neighbours_A": {"Mo": [2.61, 2.62, 2.62, 2.62, 2.62, 2.62]}, "next_atom_beyond_those_A": 3.37, "Voronoi_volume_A3": 18.7, "Bader_charge_e": -0.34, "moment_muB": 0.17}, "top_over_its_two_ends_eV": {"r²SCAN": [0.74, 0.74]}, "top_over_the_lowest_form_eV": {"r²SCAN": 0.74}}, {"hop": 2, "between_forms": ["A", "B"], "atoms_that_move_A": [["Mo", 2.63]], "Mo_at_the_top": {"neighbours_A": {"Mo": [2.58, 2.59, 2.73, 2.73, 2.75], "Ni": [2.61]}, "next_atom_beyond_those_A": 3.11, "Voronoi_volume_A3": 19.0, "Bader_charge_e": 0.18, "moment_muB": 0.0}, "top_over_its_two_ends_eV": {"r²SCAN": [1.22, 0.91]}, "top_over_the_lowest_form_eV": {"r²SCAN": 1.22}}], "lowest_route_in_any_direction": {"hops_in_a_repeat": 5, "repeat_A": 2.74, "highest_hop": 2, "migration_barrier_eV": {"r²SCAN": 1.22, "PBEsol": 1.09, "RPBE": 1.08}}}, {"defect": "Ni as an interstitial, or on a site beside an interstitial Mo atom", "searched": {"PET-MAD": {"starts": 62, "forms": 6, "paths": 277}, "r²SCAN": {"forms": 1, "paths": 1, "further_tops_looked_at": 6}}, "forms": [{"form": "A", "Ni": {"neighbours_A": {"Mo": [2.18, 2.18, 2.18, 2.18]}, "next_atom_beyond_those_A": 2.81, "Voronoi_volume_A3": 12.2, "from_the_nearest_Mo_site_A": 1.75, "Bader_charge_e": -0.78, "moment_muB": 0.0}, "over_the_lowest_form_eV": {"r²SCAN": 0.0}}], "lowest_form_over_the_lowest_state_of_Ni_here_eV": {"r²SCAN": 4.49, "PBEsol": 4.59, "RPBE": 4.4}, "main_hops": [{"hop": 1, "between_forms": ["A", "A"], "atoms_that_move_A": [["Ni", 2.21]], "Ni_at_the_top": {"neighbours_A": {"Mo": [2.11, 2.18, 2.19, 2.43, 2.5]}, "next_atom_beyond_those_A": 3.02, "Voronoi_volume_A3": 12.6, "Bader_charge_e": -0.74, "moment_muB": 0.0}, "top_over_its_two_ends_eV": {"r²SCAN": [0.07, 0.07]}, "top_over_the_lowest_form_eV": {"r²SCAN": 0.07}}], "lowest_route_in_any_direction": {"hops_in_a_repeat": 2, "repeat_A": 3.15, "highest_hop": 1, "migration_barrier_eV": {"r²SCAN": 0.07, "PBEsol": 0.06, "RPBE": 0.05}}}], "at_the_interface": [{"defect": "Ni on a site", "searched": {"PET-MAD": {"starts": 29, "forms": 13}, "r²SCAN": {"forms": 1}}, "forms": [{"form": "A", "Ni": {"height_A": -1.69, "neighbours_A": {"Ti": [2.37], "Mo": [2.6, 2.6, 2.61, 2.61, 2.77, 2.77, 2.77, 2.78, 2.8]}, "next_atom_beyond_those_A": 3.39, "Voronoi_volume_A3": 14.4, "from_the_nearest_Mo_site_A": 0.14, "Bader_charge_e": -0.88, "moment_muB": -0.0}, "over_the_lowest_form_eV": {"r²SCAN": 0.0}}], "lowest_form_over_the_lowest_state_of_Ni_here_eV": {"r²SCAN": 0.0, "PBEsol": 0.0, "RPBE": 0.0}}, {"defect": "Ni in place of Mo, with one Mo vacancy", "searched": {"PET-MAD": {"starts": 197, "forms": 237, "paths": 629}, "r²SCAN": {"forms": 16, "paths": 7, "further_tops_looked_at": 17}}, "forms": [{"form": "A", "Ni": {"height_A": -1.68, "neighbours_A": {"Ti": [2.35], "Mo": [2.55, 2.55, 2.57, 2.58, 2.79, 2.79, 2.8, 2.84, 2.84]}, "next_atom_beyond_those_A": 3.36, "Voronoi_volume_A3": 14.4, "from_the_nearest_Mo_site_A": 0.15, "Bader_charge_e": -0.85, "moment_muB": 0.0}, "emptiest_Mo_site_before_it_was_emptied": {"height_A": -0.82, "neighbours_A": {"N": [2.04]}, "next_atom_beyond_those_A": 2.52, "Voronoi_volume_A3": 15.1}, "nearest_atom_to_that_site_now_A": 1.57, "Ni_to_that_A": 4.72, "host_atoms_well_off_their_sites": 1, "over_the_lowest_form_eV": {"r²SCAN": 0.0}}, {"form": "B", "Ni": {"height_A": -1.67, "neighbours_A": {"Ti": [2.36], "Mo": [2.52, 2.53, 2.59, 2.63, 2.69, 2.72, 2.81, 2.86, 2.91]}, "next_atom_beyond_those_A": 3.22, "Voronoi_volume_A3": 14.3, "from_the_nearest_Mo_site_A": 1.07, "Bader_charge_e": -0.84, "moment_muB": 0.0}, "emptiest_Mo_site_before_it_was_emptied": {"height_A": -0.82, "neighbours_A": {"N": [2.04]}, "next_atom_beyond_those_A": 2.52, "Voronoi_volume_A3": 15.1}, "nearest_atom_to_that_site_now_A": 1.99, "Ni_to_that_A": 4.43, "host_atoms_well_off_their_sites": 1, "over_the_lowest_form_eV": {"r²SCAN": 1.19}}, {"form": "C", "Ni": {"height_A": -0.54, "neighbours_A": {"N": [1.84]}, "next_atom_beyond_those_A": 2.44, "Voronoi_volume_A3": 13.1, "from_the_nearest_Mo_site_A": 0.37, "Bader_charge_e": -0.59, "moment_muB": 0.0}, "emptiest_Mo_site_before_it_was_emptied": {"height_A": -1.83, "neighbours_A": {"Ti": [2.56], "Mo": [2.6, 2.61, 2.61, 2.61, 2.74, 2.86, 2.86, 2.86, 2.86]}, "next_atom_beyond_those_A": 3.54, "Voronoi_volume_A3": 15.3}, "nearest_atom_to_that_site_now_A": 2.11, "Ni_to_that_A": 4.89, "over_the_lowest_form_eV": {"r²SCAN": 1.2}}, {"form": "D", "Ni": {"height_A": -1.67, "neighbours_A": {"Mo": [2.51, 2.51, 2.58, 2.59, 2.62, 2.62, 2.83, 2.98], "Ti": [2.8], "N": [3.16]}, "next_atom_beyond_those_A": 3.59, "Voronoi_volume_A3": 15.7, "from_the_nearest_Mo_site_A": 0.78, "Bader_charge_e": -0.71, "moment_muB": 0.0}, "emptiest_Mo_site_before_it_was_emptied": {"height_A": -1.83, "neighbours_A": {"Ti": [2.56], "Mo": [2.6, 2.61, 2.61, 2.61, 2.74, 2.86, 2.86, 2.86, 2.86]}, "next_atom_beyond_those_A": 3.54, "Voronoi_volume_A3": 15.3}, "nearest_atom_to_that_site_now_A": 2.44, "Ni_to_that_A": 3.41, "over_the_lowest_form_eV": {"r²SCAN": 1.7}}], "lowest_form_over_the_lowest_state_of_Ni_here_eV": {"r²SCAN": 0.62, "PBEsol": 0.74, "RPBE": 0.53}, "main_hops": [{"hop": 1, "between_forms": ["B", "C"], "atoms_that_move_A": [["Ni", 2.41], ["Mo", 1.75], ["Mo", 1.71], ["Ti", 0.89]], "Ni_at_the_top": {"height_A": -1.05, "neighbours_A": {"Mo": [2.33, 2.36, 2.63, 2.68], "Ti": [2.43], "N": [2.52]}, "next_atom_beyond_those_A": 2.98, "Voronoi_volume_A3": 14.8, "Bader_charge_e": -0.6, "moment_muB": 0.0}, "top_over_its_two_ends_eV": {"r²SCAN": [1.75, 1.74]}, "top_over_the_lowest_form_eV": {"r²SCAN": 2.94}}, {"hop": 2, "between_forms": ["D", "B"], "atoms_that_move_A": [["Mo", 2.98], ["Mo", 2.22]], "Mo_at_the_top": {"height_A": -1.23, "neighbours_A": {"N": [2.4], "Mo": [2.41, 2.48], "Ti": [2.64]}, "next_atom_beyond_those_A": 3.06, "Voronoi_volume_A3": 18.5, "Bader_charge_e": 0.07, "moment_muB": 0.0}, "top_over_its_two_ends_eV": {"r²SCAN": [1.33, 1.83]}, "top_over_the_lowest_form_eV": {"r²SCAN": 3.03}}], "lowest_route_along_[010]": {"hops_in_a_repeat": 18, "repeat_A": {"[010]": 6.3, "[-100]": 6.3}, "highest_hop": 2, "migration_barrier_eV": {"r²SCAN": 3.03, "PBEsol": 2.91, "RPBE": 2.76}}, "lowest_route_along_[-100]": {"hops_in_a_repeat": 18, "repeat_A": {"[010]": 6.3, "[-100]": 6.3}, "highest_hop": 2, "migration_barrier_eV": {"r²SCAN": 3.03, "PBEsol": 2.91, "RPBE": 2.76}}}, {"defect": "Ni as an interstitial, or on a site beside an interstitial Mo atom", "searched": {"PET-MAD": {"starts": 256, "forms": 84, "paths": 1271}, "r²SCAN": {"forms": 17, "paths": 9, "further_tops_looked_at": 12}}, "forms": [{"form": "A", "Ni": {"height_A": -1.88, "neighbours_A": {"Mo": [2.34, 2.46, 2.46, 2.67, 2.67, 2.71, 2.71, 2.74, 2.74], "Ti": [2.91]}, "next_atom_beyond_those_A": 3.49, "Voronoi_volume_A3": 13.9, "from_the_nearest_Mo_site_A": 0.18, "Bader_charge_e": -0.8, "moment_muB": 0.0}, "Mo_atom_farthest_off_a_site": {"height_A": -1.93, "neighbours_A": {"Mo": [2.32, 2.44, 2.44, 2.58, 2.58, 2.81, 2.81, 2.84, 2.84], "Ti": [3.03]}, "next_atom_beyond_those_A": 3.67, "Voronoi_volume_A3": 13.8, "from_the_nearest_Mo_site_A": 1.25}, "Ni_to_that_A": 3.98, "host_atoms_well_off_their_sites": 2, "over_the_lowest_form_eV": {"r²SCAN": 0.0}}, {"form": "B", "Ni": {"height_A": -1.88, "neighbours_A": {"Mo": [2.33, 2.46, 2.46, 2.66, 2.67, 2.71, 2.71, 2.73, 2.73], "Ti": [2.9]}, "next_atom_beyond_those_A": 3.51, "Voronoi_volume_A3": 13.8, "from_the_nearest_Mo_site_A": 0.17, "Bader_charge_e": -0.81, "moment_muB": 0.0}, "Mo_atom_farthest_off_a_site": {"height_A": -1.93, "neighbours_A": {"Mo": [2.32, 2.44, 2.44, 2.58, 2.58, 2.8, 2.82, 2.85, 2.85], "Ti": [3.04]}, "next_atom_beyond_those_A": 3.67, "Voronoi_volume_A3": 13.8, "from_the_nearest_Mo_site_A": 1.27}, "Ni_to_that_A": 3.99, "host_atoms_well_off_their_sites": 2, "over_the_lowest_form_eV": {"r²SCAN": 0.03}}, {"form": "C", "Ni": {"height_A": -0.52, "neighbours_A": {"N": [1.87]}, "next_atom_beyond_those_A": 2.3, "Voronoi_volume_A3": 12.7, "from_the_nearest_Mo_site_A": 1.3, "Bader_charge_e": -0.5, "moment_muB": 0.0}, "host_atoms_well_off_their_sites": 1, "over_the_lowest_form_eV": {"r²SCAN": 0.27}}, {"form": "D", "Ni": {"height_A": -2.35, "neighbours_A": {"Mo": [2.23, 2.3, 2.3, 2.42, 2.55, 2.55, 2.59]}, "next_atom_beyond_those_A": 2.98, "Voronoi_volume_A3": 12.6, "from_the_nearest_Mo_site_A": 1.74, "Bader_charge_e": -0.81, "moment_muB": 0.0}, "over_the_lowest_form_eV": {"r²SCAN": 0.78}}], "lowest_form_over_the_lowest_state_of_Ni_here_eV": {"r²SCAN": 2.41, "PBEsol": 2.24, "RPBE": 2.26}, "main_hops": [{"hop": 1, "between_forms": ["C", "D"], "atoms_that_move_A": [["Ni", 3.99], ["Mo", 1.05]], "Ni_at_the_top": {"height_A": -1.51, "neighbours_A": {"Mo": [2.26, 2.32, 2.34, 2.48, 2.49], "Ti": [2.61]}, "next_atom_beyond_those_A": 2.94, "Voronoi_volume_A3": 13.5, "Bader_charge_e": -0.81, "moment_muB": 0.0}, "top_over_its_two_ends_eV": {"r²SCAN": [1.47, 0.96]}, "top_over_the_lowest_form_eV": {"r²SCAN": 1.74}}], "lowest_route_along_[010]": {"hops_in_a_repeat": 6, "repeat_A": {"[010]": 6.3, "[-100]": 6.3}, "highest_hop": 1, "migration_barrier_eV": {"r²SCAN": 1.74, "PBEsol": 1.83, "RPBE": 1.63}}, "lowest_route_along_[-100]": {"hops_in_a_repeat": 6, "repeat_A": {"[010]": 6.3, "[-100]": 6.3}, "highest_hop": 1, "migration_barrier_eV": {"r²SCAN": 1.74, "PBEsol": 1.83, "RPBE": 1.63}}}], "result": {"in the perfect crystal": {"carried_in_r²SCAN_by": "Ni in place of Mo, with one Mo vacancy", "activation_energy_eV": {"r²SCAN": 4.04, "PBEsol": 3.87, "RPBE": 3.63}}, "along [010]": {"carried_in_r²SCAN_by": "Ni in place of Mo, with one Mo vacancy", "activation_energy_eV": {"r²SCAN": 3.64, "PBEsol": 3.65, "RPBE": 3.29}}, "along [-100]": {"carried_in_r²SCAN_by": "Ni in place of Mo, with one Mo vacancy", "activation_energy_eV": {"r²SCAN": 3.64, "PBEsol": 3.65, "RPBE": 3.29}}, "segregation_energy_eV_negative_if_bound": {"r²SCAN": -2.74, "PBEsol": -2.55, "RPBE": -2.43}, "easiest_top_over_the_lowest_state_in_the_perfect_crystal_eV": {"r²SCAN": 0.91, "PBEsol": 1.1, "RPBE": 0.87}, "easiest_direction_less_the_perfect_crystal_eV": {"r²SCAN": -0.4, "PBEsol": -0.21, "RPBE": -0.33}, "agreement": "The methods agree on the sign. In r²SCAN, PBEsol and RPBE the activation energy is lower along the interface. They span 0.19 eV, or 48% of the largest.", "with_the_segregation_energy_counted": {"about": "That difference plus the segregation energy is the change in the activation energy of the flux of Ni, while it's dilute and in equilibrium with the perfect crystal. A strongly bound one soon fills its sites, and then gains less.", "easiest_direction_less_the_perfect_crystal_eV": {"r²SCAN": -3.14, "PBEsol": -2.76, "RPBE": -2.76}, "agreement": "The methods agree on the sign. In r²SCAN, PBEsol and RPBE that flux has a lower activation energy along the interface. They span 0.38 eV, or 12% of the largest."}, "log10_rates": {"about": "The common logarithm of (kT/h) exp(−E/kT), per second, with that activation energy as E. The prefactor is assumed, and entropies and correlation are left out, so it may be off by a few powers of ten.", "at_100_C": {"easiest direction": {"r²SCAN": -36.3, "PBEsol": -36.4, "RPBE": -31.5, "spread": 4.9}, "perfect crystal": {"r²SCAN": -41.7, "PBEsol": -39.4, "RPBE": -36.1, "spread": 5.6}}, "at_400_C": {"easiest direction": {"r²SCAN": -14.1, "PBEsol": -14.2, "RPBE": -11.5, "spread": 2.7}, "perfect crystal": {"r²SCAN": -17.1, "PBEsol": -15.8, "RPBE": -14.0, "spread": 3.1}}}}, "structures": {"of": "Ni in place of Mo, with one Mo vacancy, at the interface, relaxed in r²SCAN", "cell_A": [[6.3013, 6.3013, 0.0], [-6.3013, 6.3013, 0.0], [-0.3913, -0.3913, 23.6406]], "interface_at_z_A": 11.82, "symbols": "Ti N Ti N Ti N Ti N Ti N Ti N Ti N Ti N Ti N Mo Mo Mo Mo Mo Mo Mo Mo Ti N Ti N Ti N Ti N Ti N Ti N Ti N Ti N Ti N Ti N Ti N Ti N Ti N Ti N Ti N Ti N Ti N Ti N Ti N Ti N Ti N Ti N Ti N Ti N Ti N Ti N Ti N Mo Mo Mo Mo Mo Mo Mo Mo Mo Mo Mo Mo Mo Mo Mo Mo Mo Mo Mo Mo Mo Mo Mo Mo Mo Mo Mo Mo Mo Mo Mo Mo Mo Mo Mo Mo Mo Mo Mo Mo Mo Mo Mo Mo Mo Mo Mo Mo Mo Mo Mo Mo Mo Mo Mo Mo Mo Mo Mo Mo Mo Mo Mo Mo Ni", "lowest_form_A": [[6.43, -4.07, 19.22], [6.33, -6.25, 19.46], [2.11, 0.07, 19.35], [2.19, -2.01, 19.34], [4.27, -2.09, 19.35], [4.25, -4.17, 19.46], [10.57, 0.07, 19.35], [10.54, -2.02, 19.36], [6.41, 4.2, 19.25], [6.34, 2.15, 19.35], [8.4, 2.21, 19.25], [8.48, 0.04, 19.36], [8.42, -2.08, 19.26], [2.19, 2.15, 19.35], [4.27, 2.18, 19.27], [4.27, 0.07, 19.15], [6.38, 0.07, 19.27], [6.35, -2.0, 19.35], [5.86, 5.15, 21.56], [5.78, -4.72, 21.58], [9.35, 1.66, 21.56], [2.71, -1.48, 21.5], [2.71, 1.81, 21.5], [9.28, -1.22, 21.51], [6.01, -1.49, 21.5], [6.02, 1.83, 21.51], [6.36, 2.16, 12.49], [6.38, 0.05, 12.76], [8.46, 0.07, 12.92], [8.49, -2.01, 12.91], [4.27, 4.27, 12.92], [4.25, 2.18, 12.76], [4.32, 0.12, 12.95], [4.27, -2.05, 13.01], [6.41, -2.08, 12.96], [6.36, -4.14, 12.83], [8.42, -4.09, 12.96], [2.15, 0.07, 13.01], [2.09, -2.1, 12.95], [8.47, 2.14, 12.78], [4.3, -4.19, 12.96], [10.56, 0.07, 13.01], [6.31, -6.19, 12.96], [6.34, 4.28, 12.78], [6.37, 0.09, 14.99], [6.36, -2.02, 15.04], [8.48, -2.02, 15.06], [2.17, 2.17, 15.04], [4.28, 2.17, 15.0], [4.26, 0.07, 15.02], [4.26, -2.04, 15.01], [4.25, -4.14, 15.06], [6.36, -4.13, 15.06], [0.06, 0.05, 15.06], [2.16, 0.06, 15.01], [2.16, -2.04, 15.04], [8.44, 2.16, 15.03], [8.46, 0.07, 15.03], [10.54, 0.05, 15.07], [10.56, -2.04, 15.02], [6.36, 4.24, 15.03], [6.36, 2.16, 14.99], [6.34, -2.02, 17.17], [6.36, -4.14, 17.17], [2.18, 2.14, 17.17], [2.15, 0.06, 17.19], [4.25, 0.05, 17.17], [4.26, -2.05, 17.19], [4.26, -4.16, 17.23], [10.57, 0.07, 17.23], [6.34, -6.24, 17.23], [6.36, 4.26, 17.16], [2.18, -2.02, 17.17], [8.46, 2.16, 17.16], [8.48, 0.06, 17.19], [8.46, -2.04, 17.17], [10.56, -2.01, 17.19], [4.26, 2.17, 17.16], [6.35, 2.15, 17.18], [6.37, 0.07, 17.16], [1.26, 0.19, 23.05], [7.54, -2.96, 23.02], [4.39, -2.94, 23.05], [4.38, 0.19, 22.97], [4.39, 3.32, 23.01], [10.68, 0.18, 23.2], [7.52, 0.19, 23.01], [7.53, 3.33, 23.03], [3.21, 2.15, 1.0], [9.49, -1.01, 1.0], [6.35, -0.99, 1.0], [6.34, 2.15, 1.0], [6.36, 5.29, 1.02], [6.36, -4.14, 1.02], [9.49, 2.16, 1.02], [3.21, -0.99, 1.01], [4.77, 3.72, 2.56], [11.08, 0.58, 2.64], [7.92, 0.58, 2.56], [7.93, 3.73, 2.58], [1.63, 0.58, 2.57], [7.93, -2.57, 2.59], [4.77, -2.56, 2.57], [4.78, 0.58, 2.55], [9.49, 2.15, 4.19], [3.2, -1.0, 4.19], [6.35, 5.3, 4.19], [6.35, -4.15, 4.18], [6.35, -0.99, 4.18], [6.35, 2.15, 4.18], [3.2, 2.15, 4.18], [9.5, -1.0, 4.18], [4.76, -2.57, 5.74], [4.77, 0.57, 5.76], [1.63, 0.56, 5.74], [7.92, -2.58, 5.78], [7.93, 0.57, 5.74], [7.93, 3.73, 5.78], [4.77, 3.73, 5.74], [11.07, 0.57, 5.8], [6.37, -0.98, 7.35], [6.35, 2.15, 7.34], [3.21, 2.17, 7.35], [9.49, -1.01, 7.34], [9.48, 2.12, 7.36], [3.19, -1.0, 7.38], [6.32, 5.28, 7.36], [6.34, -4.16, 7.32], [7.91, 0.58, 8.88], [7.98, 3.78, 9.02], [4.78, 3.71, 8.88], [11.03, 0.54, 9.07], [4.89, -2.7, 8.79], [4.71, 0.52, 9.0], [1.5, 0.69, 8.79], [7.93, -2.57, 9.01], [9.14, 2.09, 10.61], [2.28, -0.08, 11.01], [6.29, 4.95, 10.61], [6.32, -4.18, 10.56], [6.39, -0.6, 10.62], [3.6, 2.19, 10.62], [4.12, -1.92, 11.01], [9.38, -1.11, 10.46], [6.35, 2.15, 10.14]], "top_of_the_easiest_route_A": [[6.43, -4.07, 19.22], [6.33, -6.25, 19.46], [2.11, 0.07, 19.35], [2.19, -2.01, 19.34], [4.27, -2.09, 19.35], [4.25, -4.17, 19.46], [10.57, 0.07, 19.35], [10.54, -2.02, 19.36], [6.41, 4.2, 19.25], [6.34, 2.15, 19.35], [8.4, 2.21, 19.25], [8.48, 0.04, 19.36], [8.42, -2.08, 19.26], [2.19, 2.15, 19.35], [4.27, 2.18, 19.27], [4.27, 0.07, 19.15], [6.38, 0.07, 19.27], [6.35, -2.0, 19.35], [5.86, 5.15, 21.56], [5.78, -4.72, 21.58], [9.35, 1.66, 21.56], [2.71, -1.48, 21.5], [2.71, 1.81, 21.5], [9.28, -1.22, 21.51], [6.01, -1.49, 21.5], [6.02, 1.83, 21.51], [6.32, 2.28, 12.96], [6.33, 0.2, 12.8], [8.37, 0.21, 12.96], [8.37, -1.98, 12.99], [4.2, 4.26, 12.96], [4.16, 2.23, 12.83], [4.3, 0.17, 12.94], [4.22, -1.99, 12.88], [6.3, -1.98, 12.9], [6.29, -4.1, 12.83], [8.35, -4.07, 12.93], [2.11, 0.11, 13.03], [2.12, -2.09, 13.0], [8.42, 2.22, 13.04], [4.19, -4.1, 12.77], [10.5, 0.11, 12.96], [6.3, -6.17, 12.95], [6.32, 4.32, 12.86], [6.33, 0.12, 15.02], [6.32, -1.99, 15.02], [8.4, -2.0, 15.03], [2.12, 2.2, 15.05], [4.21, 2.21, 15.02], [4.23, 0.1, 15.01], [4.24, -2.01, 14.98], [4.23, -4.1, 15.04], [6.31, -4.1, 15.07], [0.02, 0.1, 15.06], [2.12, 0.1, 15.03], [2.13, -2.0, 15.06], [8.44, 2.21, 15.11], [8.42, 0.11, 15.05], [10.52, 0.11, 15.02], [10.52, -1.99, 15.05], [6.32, 4.31, 15.06], [6.32, 2.21, 15.05], [6.32, -2.0, 17.18], [6.34, -4.12, 17.17], [2.16, 2.16, 17.19], [2.13, 0.08, 17.2], [4.23, 0.07, 17.18], [4.24, -2.03, 17.18], [4.25, -4.14, 17.25], [10.55, 0.09, 17.21], [6.32, -6.22, 17.23], [6.34, 4.29, 17.18], [2.17, -1.99, 17.18], [8.45, 2.18, 17.2], [8.48, 0.08, 17.21], [8.44, -2.02, 17.17], [10.54, -1.99, 17.2], [4.24, 2.19, 17.17], [6.32, 2.17, 17.17], [6.35, 0.08, 17.17], [1.29, 0.16, 23.04], [7.57, -2.99, 23.01], [4.42, -2.97, 23.04], [4.42, 0.16, 22.96], [4.42, 3.3, 23.0], [10.71, 0.15, 23.19], [7.55, 0.16, 23.01], [7.57, 3.3, 23.02], [3.27, 2.09, 0.99], [9.55, -1.07, 1.0], [6.41, -1.04, 0.99], [6.4, 2.09, 1.0], [6.42, 5.23, 1.01], [6.42, -4.2, 1.01], [9.54, 2.1, 1.02], [3.26, -1.05, 1.0], [4.86, 3.64, 2.55], [11.16, 0.49, 2.6], [8.0, 0.5, 2.56], [8.0, 3.64, 2.57], [1.71, 0.49, 2.56], [8.01, -2.65, 2.55], [4.85, -2.64, 2.56], [4.86, 0.5, 2.54], [9.59, 2.05, 4.18], [3.3, -1.11, 4.17], [6.46, 5.18, 4.18], [6.45, -4.26, 4.14], [6.45, -1.1, 4.15], [6.45, 2.03, 4.19], [3.31, 2.04, 4.16], [9.6, -1.11, 4.16], [4.88, -2.7, 5.71], [4.9, 0.44, 5.76], [1.76, 0.43, 5.7], [8.06, -2.7, 5.68], [8.05, 0.44, 5.75], [8.05, 3.58, 5.78], [4.9, 3.59, 5.75], [11.19, 0.43, 5.72], [6.51, -1.14, 7.27], [6.51, 1.97, 7.42], [3.4, 1.98, 7.31], [9.66, -1.16, 7.32], [9.62, 2.0, 7.35], [3.33, -1.19, 7.37], [6.49, 5.07, 7.33], [6.5, -4.3, 7.21], [8.16, 0.28, 8.98], [4.93, 3.54, 8.93], [11.35, 0.48, 8.75], [5.09, -2.81, 8.78], [4.88, 0.28, 9.01], [1.66, 0.51, 8.72], [8.07, -2.86, 8.75], [2.27, -0.08, 11.03], [6.38, 4.7, 10.7], [6.47, -4.32, 10.53], [6.48, 1.13, 10.59], [8.12, 3.53, 9.05], [3.6, 2.16, 10.65], [10.4, -0.28, 10.92], [4.08, -1.77, 10.77], [8.34, -1.76, 10.92], [9.81, 2.06, 10.22]]}, "run_times": ["search for forms and paths on the learned potential PET-MAD, 39 runs (127 to 147 atoms): 1 to 3,895 s each on 8 vCPUs (AMD EPYC, AMD EPYC 9755, Intel Xeon).", "search for forms and paths on the learned potential PET-MAD, 3 runs (129 to 147 atoms): 86 to 9,068 s each on 16 vCPUs (AMD EPYC 9755, Intel Xeon 6975P-C).", "force constants on the learned potential PET-MAD, from which DFT's optimiser starts, 27 runs (145 to 147 atoms): 45 to 262 s each on 8 vCPUs (AMD EPYC 9755).", "r²SCAN relaxations of forms, paths and saddles in the DFT code, 33 runs (145 to 147 atoms): 35 to 381 s each on one H100.", "r²SCAN single point, with a search for lower electronic states, in the DFT code, 19 runs (127 to 147 atoms): 25 to 53 s each on one H100.", "PBEsol stresses of the perfect crystal, for its lattice, in the DFT code (1 atoms): 5 s on 16 vCPUs (AMD EPYC).", "PBEsol single point, with a search for lower electronic states, in the DFT code, 11 runs (127 to 147 atoms): 25 to 48 s each on one H100.", "RPBE stresses of the perfect crystal, for its lattice, in the DFT code (1 atoms): 4 s on 16 vCPUs (AMD EPYC).", "RPBE single point, with a search for lower electronic states, in the DFT code, 11 runs (127 to 147 atoms): 18 to 33 s each on one H100.", "r²SCAN single point, with a search for lower electronic states, in the DFT code (146 atoms): 46 s on one H200.", "PBEsol single point, with a search for lower electronic states, in the DFT code (146 atoms): 37 s on one H200.", "RPBE single point, with a search for lower electronic states, in the DFT code (146 atoms): 33 s on one H200.", "r²SCAN relaxations of forms, paths and saddles in the DFT code, 13 runs (127 to 129 atoms): 566 to 23,342 s each on 16 vCPUs (AMD EPYC 9755, Intel Xeon 6975P-C, Intel Xeon Platinum 8488C).", "r²SCAN relaxations of forms, paths and saddles in the DFT code, in which at least one calculation stopped for want of memory: 3,402 s on 16 vCPUs (AMD EPYC 9755).", "r²SCAN relaxations of forms, paths and saddles in the DFT code (129 atoms): 1,734 s on 32 vCPUs (AMD EPYC 9755).", "r²SCAN single point, with a search for lower electronic states, in the DFT code (128 atoms): 387 s on 16 vCPUs (AMD EPYC).", "PBEsol single point, with a search for lower electronic states, in the DFT code (128 atoms): 217 s on 16 vCPUs (AMD EPYC).", "RPBE single point, with a search for lower electronic states, in the DFT code (128 atoms): 160 s on 16 vCPUs (AMD EPYC)."]}